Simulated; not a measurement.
{"fragment": "Si2Cl6", "formula": "Si2Cl6", "covered_by": "Cl*, 9 in the cell, or 7.8 a nm²", "face": "NiSi₂(111)", "about": "Part of a network of reactions for the thermal atomic layer deposition of NiSi2 on itself. The slab was cut from the crystal at rev-vdW-DF2's lattice (a = 5.437 Å), and is 10.9 Å thick, with its lowest 50% of atoms held and Si outermost. In rev-vdW-DF2 it had the lowest surface energy of 18 endings of 9 low-index faces that aren't polar, each in its smallest cell, at chemical potentials midway between those of the film's equilibria with its two neighbouring solids. In rev-vdW-DF2's tests of this slab with Cl, CO and an adatom, a finer k-mesh than the energies' moved an energy of adsorption by up to 0.02 eV (2.5%), a wider cell (where the site was the same) by 0.009 eV (1.1%), and more held layers by 0.01 eV (1.2%), where the percentages are of those energies' mean size.", "method": "Plane-wave PAW DFT in our DFT code. rev-vdW-DF2 made the structures and vibrations, from starts that learned potentials proposed, and r²SCAN+rVV10, optB88-vdW and RPBE are single points on those structures. optB88-vdW is close kin to rev-vdW-DF2, so their agreement shows little. RPBE has no dispersion, so it binds large fragments too weakly, to the slab and to each other. A star marks what is adsorbed. Energies are electronic, with no zero-point energy unless they say so. PET-MAD ran with D3 dispersion. The slab is Ni36Si72, with its lowest 54 atoms held, in a cell of 1.15 nm² by 32.5 Å, with a dipole correction. Its k-mesh is 2×2 shifted for structures and 3×3 shifted for energies, which are extrapolated from a Gaussian smearing of 0.2 eV. Each energy had a search for lower electronic states. rev-vdW-DF2's also tested for a magnet, and the other methods have spin only where it found one. In a bond or a structure the slab's atoms are marked (s) and the layer's (l), and z is from the slab's highest atom under the layer alone. Atoms count as bonded within 1.22 times the sum of their covalent radii plus 0.1 Å, and hollows of different stacking aren't told apart. Wavenumbers are with the slab held still, so by the reduced mass the stretch of a bond to one of its atoms is too low, by up to about half where that atom is much the lighter. The layer is held still too, so the stretch of a heavy atom's bond to one of its light atoms can be several times too low. The layer's copies are spectators, and whatever the equation names is added to them. Every structure has that same count, which stay whole on the slab but are arranged anew, and its energy is taken against the layer alone, as its own search arranged it, which needn't be the lowest way. What is added can squeeze the spectators into the rest of a small cell, which can cost more than on a wide face at this coverage. Only a metal atom that is added, bare or in a complex, may bond to spectators, and not if one of its ligands is their like. Any other bond to one counts as another species, and so as another step. Whether such a layer would form, or last at a process's temperature, isn't tested here.", "the_layer_alone_in_rev-vdW-DF2": {"copies_by_their_bonds": {"Cl to 1 Si": 9}}, "known_errors": ["Against 9 binding energies of H, O and small molecules on Ru, Rh and Ir, derived from measurements, the mean absolute error was 0.33 eV (29% of the mean size) in rev-vdW-DF2, 0.49 (43%) in r²SCAN+rVV10, 0.33 (29%) in optB88-vdW and 0.29 (25%) in RPBE. In rev-vdW-DF2, all of them were too strong. RPBE's error is mostly that of NH₃ and two alkanes, which it binds too weakly or not at all. In rev-vdW-DF2, 7 differences between them of over 0.2 eV (0.61 on average) were 25% off, and 100% had the right sign. So rev-vdW-DF2 missed our pass mark (0.2 eV and 25%, with differences under 50% off and 85% right in sign). Trends between faces are barely tested. No measured case had a halogen, a precursor or a large ligand, or was on Mo or a compound.", "That check is of clean faces. Among spectators only two values were checked, water's binding among O on Ru and CO's barrier to burning among O on Rh (with 0.44 of a layer, against the measured 0.5), and the mean absolute error was 0.18 eV (20% of the mean size) in rev-vdW-DF2, 0.33 (37%) in r²SCAN+rVV10, 0.18 (21%) in optB88-vdW and 0.27 (30%) in RPBE. These are too few for a pass.", "A lower arrangement may exist. A fragment that is no step's reactant has seldom had such a start.", "Of 161 random states and tops on covered faces, a search twice as long from another seed found one lower by over 0.1 eV for 29 (18%), by 1.12 eV at most, and only a higher one for 25. It found one for 1 of the 2 that had none.", "In 14 random cases with no spin in the narrower cells, VASP's r²SCAN+rVV10 gave the saddles' heights over their two ends within 0.008 eV of this program's on average (1.0% of their mean size), and 0.04 eV at worst."], "search": "The learned potential PET-MAD relaxed 56 starts, and then 32 changes to the lowest. The starts brought the free molecule down onto the layer or into a hole in it, or took its poses from the clean face, so a lower form may lie behind a barrier. Another learned potential relaxed the lowest again. DFT relaxed 5 of the proposed structures.", "reaction": "Si2Cl6(g) → Si2Cl6*", "its_energy_eV": {"covered": {"rev-vdW-DF2": -0.35, "r²SCAN+rVV10": -0.39, "optB88-vdW": -0.54, "RPBE": 0.28, "range": "0.82 eV, 210% of their mean size (0.19 eV without RPBE)", "signs": "differ, but only by RPBE's"}, "clean": {"rev-vdW-DF2": -0.49, "r²SCAN+rVV10": -0.51, "optB88-vdW": -0.65, "RPBE": 0.38}}, "rise_from_the_clean_face_eV": {"rev-vdW-DF2": 0.15, "r²SCAN+rVV10": 0.12, "optB88-vdW": 0.12, "RPBE": -0.1, "range": "0.25 eV, 204% of their mean size (0.03 eV without RPBE)", "signs": "differ, but only by RPBE's"}, "in_rev-vdW-DF2": {"bonded": "it lies clear of the slab", "bonded_on_the_clean_face": "no bond to the slab", "bonds_to_the_slab_Å": "none, and the nearest contact is 5.48 Å", "own_bonds_Å": {"Cl1–Si2": 2.05, "Si2–Cl3": 2.05, "Si2–Cl4": 2.05, "Si2–Si5": 2.37, "Si5–Cl6": 2.05, "Si5–Cl7": 2.05, "Si5–Cl8": 2.05}, "bader_charge_e": 0.01, "bader_charges_e": {"Cl1": -0.71, "Si2": 2.15, "Cl3": -0.71, "Cl4": -0.72, "Si5": 2.15, "Cl6": -0.72, "Cl7": -0.71, "Cl8": -0.71}, "work_function_eV": {"the_layer_alone": 5.79, "with_it": 5.78}, "wavenumbers_cm-1": "3 11 17 23 31 31 32 80 81 114 114 130 165 167 198 199 228 327 433 564 564 570 583 584", "to_the_nearest_spectators_Å": ["Cl7–Cl(l) 3.61", "Cl8–Cl(l) 3.62", "Cl3–Cl(l) 3.74"], "structure_Å": "Cl1 0.00 0.00 5.12; Si2 1.44 1.09 6.08; Cl3 1.67 2.89 5.13; Cl4 0.85 1.43 8.01; Si5 3.50 -0.10 6.08; Cl6 4.08 -0.44 8.02; Cl7 3.28 -1.90 5.13; Cl8 4.94 1.00 5.14; Cl(l) 1.56 -1.11 2.05; Cl(l) 3.47 2.21 2.05; Cl(l) -0.37 2.21 2.06"}, "run_times": ["a search for a fragment's layers with the learned potential PET-MAD (126 atoms): 3,204 s on 16 vCPUs (AMD EPYC).", "anneals by molecular dynamics, and relaxations with a learned potential, and not DFT (117 atoms): 28 s on one shared H100.", "relaxations with a learned potential, and not DFT, 2 runs (117 to 125 atoms): 1 s each on one shared H100.", "rev-vdW-DF2 relaxation of a slab in our DFT code, 6 runs (117 to 125 atoms): 87 to 310 s each on 16 vCPUs (AMD EPYC, Intel Xeon).", "rev-vdW-DF2 single point on a slab in our DFT code, with a search for lower electronic states, 4 runs (117 to 125 atoms): 49 to 974 s each on 16 vCPUs (AMD EPYC, Intel Xeon).", "a search for a fragment's poses with the learned potential PET-MAD (116 atoms): 543 s on 16 vCPUs (Intel Xeon).", "a search for a fragment's poses among spectators with the learned potential PET-MAD (125 atoms): 522 s on 16 vCPUs (AMD EPYC).", "r²SCAN+rVV10 single point on a slab in our DFT code, with a search for lower electronic states, 2 runs (117 to 125 atoms): 202 to 222 s each on 16 vCPUs (AMD EPYC).", "optB88-vdW single point on a slab in our DFT code, with a search for lower electronic states, 2 runs (117 to 125 atoms): 56 to 149 s each on 16 vCPUs (Intel Xeon).", "RPBE single point on a slab in our DFT code, with a search for lower electronic states, 2 runs (117 to 125 atoms): 75 to 91 s each on 16 vCPUs (AMD EPYC, Intel Xeon).", "rev-vdW-DF2 force constants of an adsorbate by finite differences in our DFT code, 2 runs (125 atoms): 490 to 792 s each on 16 vCPUs (AMD EPYC, Intel Xeon)."]}